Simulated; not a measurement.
{"formula": "ScHf2InC", "space_group": "P4/mmm", "property": "relaxed structure and formation energy", "method": {"name": "r²SCAN", "program": "dft", "known_error": "On alloys and other crystals with few anions or none in our tests, it missed measured formation enthalpies by 0.05 eV per atom and volumes by 1.5% on average. Its competing phases and elements may have used any of our builds. Put on one zero, their energies agreed within 0.13 meV per atom in nine of ten, but about one magnetic run in fifty ended in another state."}, "notes": ["A learned potential took the relaxation's first steps, and DFT finished it. No distortion of lower symmetry was looked for, except any that an order of spins or orbitals brings, so the crystal may be unstable against one.", "The values with spin–orbit coupling rest on a further run, with no atom moved. All the others leave it out.", "The hull is built from a list of measured and predicted phases of these elements, in the same method. Most of those were relaxed by a learned potential and then loosely by DFT, which in a few left the potential's cell as it was.", "In our tests the cohesive energies of 22 transition metals missed by 0.4 eV per atom on average, and a compound carries its elements' errors in proportion.", "The states at the Fermi level are averaged over about 0.1 eV.", "Our list of phases has no other structure of this formula, so none was compared."], "values": {"formation_energy_eV_per_atom": -0.646, "energy_above_hull_meV_per_atom": 62, "cohesive_energy_eV_per_atom": 6.0, "band_gap_eV": 0.0, "states_at_fermi_level_per_eV_per_atom": 0.43, "unenhanced_sommerfeld_coefficient_mJ_per_K2_per_mol_of_atoms": 1.01, "density_g_per_cm3": 9.59, "volume_Å3_per_atom": 18.31, "magnetic_order": "none", "formation_energy_with_spin_orbit_eV_per_atom": -0.648, "band_gap_with_spin_orbit_eV": 0.0, "states_at_fermi_level_with_spin_orbit_per_eV_per_atom": 0.44, "dimensions_of_bonding": 3, "is_polar": false, "nearest_neighbours_Å": {"Hf–C": 2.25, "Sc–C": 2.26, "Sc–In": 3.18}, "neighbours": {"Sc": "2 C at 2.26 Å (180° apart), 4 In at 3.18 Å and 8 Hf at 3.19 Å", "Hf": "2 C at 2.25 Å (180° apart), 4 Hf at 3.18 Å, 4 Sc at 3.19 Å and 4 In at 3.19 Å", "In": "4 Sc at 3.18 Å and 8 Hf at 3.19 Å [cuboctahedron]", "C": "4 Hf at 2.25 Å and 2 Sc at 2.26 Å [CHf₄Sc₂ octahedron]"}, "lowest_mixture_of_other_formulas": [{"formula": "Hf2InC", "space_group": "P6_3/mmc", "share_of_atoms": 0.533, "formation_energy_eV_per_atom": -0.819, "structure_is_from": "the Materials Project"}, {"formula": "Sc3InC", "space_group": "Pm-3m", "share_of_atoms": 0.333, "formation_energy_eV_per_atom": -0.812, "structure_is_from": "the Materials Project"}, {"formula": "Hf", "share_of_atoms": 0.133}], "energy_above_that_mixture_meV_per_atom": 62}, "structure": {"cell": {"a": 4.5, "c": 4.521}, "sites": [["Sc", "1a", 0, 0, 0], ["Hf", "2e", 0, 0.5, 0.5], ["In", "1c", 0.5, 0.5, 0], ["C", "1b", 0, 0, 0.5]], "relaxed_in": "r²SCAN", "before_relaxation": {"source": "a calculated one from the Alexandria database", "space_group": "P4/mmm", "cell": {"a": 4.517, "c": 4.537}, "sites": [["Sc", "1a", 0, 0, 0], ["Hf", "2e", 0, 0.5, 0.5], ["In", "1c", 0.5, 0.5, 0], ["C", "1b", 0, 0, 0.5]]}}, "notes_on_the_results": {"notes": ["The formation energy is relative to hcp Sc (ferromagnetic in r²SCAN, unlike the real metal; the moments lower that metal by about 40 meV per Sc atom), hcp Hf, tetragonal In and graphite.", "No lower state came from starting with parallel or opposed spins."]}, "run_times": {"relaxation_and_ground_state": ["The learned potential PET-MAD, first guess at the structure, which DFT may not use (5 atoms): 10 s on 4 vCPUs (Intel Xeon).", "r²SCAN single point, 13 runs: from 7 s (5 atoms, 320 k-points, light settings) to 24 s (10 atoms, 200 k-points, spin-polarised, light settings) on 4 vCPUs (AMD EPYC), summing to 3.0 min.", "r²SCAN relaxation (5 atoms, 392 k-points, 5 steps): 16 s on 4 vCPUs (AMD EPYC).", "r²SCAN single point with band energies (5 atoms, 432 k-points, bands at 228 k-points): 17 s on 4 vCPUs (AMD EPYC).", "r²SCAN single point with density of states (5 atoms, 250 k-points, 2,000-point k-mesh for the density of states): 12 s on 4 vCPUs (AMD EPYC).", "r²SCAN+SOC single point with density of states (5 atoms, 250 k-points, 2,000-point k-mesh for the density of states): 15 s on 16 vCPUs (AMD EPYC).", "Together these used 20 vCPU-minutes."]}}